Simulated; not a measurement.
{"formula": "AgCuCdSiSe4", "space_group": "I-4", "property": "point defect", "of": {"defect": "In on Cd's site"}, "method": {"name": "r²SCAN supercell at one k-point, searched from several starting structures in PBEsol, corrected for its size, and set against HSE06's band edges", "program": "VASP 6.6.1, with our DFT code for the band edges and the permittivity, and pydefect 0.10.1 for the correction"}, "notes": ["Charges from +1 to −1 were calculated, in a supercell of 48 atoms whose images lie 10.8 Å apart. There, at one mean-value k-point, away from Γ, VASP relaxed ten defect structures with PBEsol, and then, with r²SCAN, the best at each charge that the defect held. A relaxation stops, often at its first step in the second functional, once it is predicted to gain under 4 meV more in the first or 8 meV in the second, and that gain is counted. One that runs out of steps may have up to 50 meV left. The size correction (after Kumagai and Oba) uses a static permittivity of 10.1 to 11.6 by axis.", "Only the nearest neighbours are listed, so longer bonds may be left out.", "The remaining notes are on the crystal's structure and ground state.", "r²SCAN puts Cu's and Ag's filled d levels too high, so such a compound's gap is typically 0.6 to 1.1 eV too narrow, and can close."], "structure": {"cell": {"a": 5.832, "c": 11.269}, "sites": [["Ag", "2a", 0, 0, 0], ["Cu", "2b", 0, 0, 0.5], ["Cd", "2c", 0, 0.5, 0.25], ["Si", "2d", 0, 0.5, 0.75], ["Se", "8g", 0.2054, 0.2622, 0.6265]], "relaxed_in": "r²SCAN", "starting_structure": "a calculated one from the Open Quantum Materials Database"}, "values": {"host_band_gap_eV": 1.37, "stable_charges": [1, 0], "transition_levels": [{"charges": "+1/0", "above_valence_band_eV": 1.26, "below_conduction_band_eV": 0.11}], "formation_energy_with_fermi_level_at_valence_band_top_eV": {"+1": -0.27, "0": 1.0, "-1": 2.42}, "formation_energy_with_fermi_level_in_mid_gap_eV": 0.42, "growth_for_these_energies": {"favours_the_defect": "most", "chemical_potentials_from_elements_at_0_K_eV": {"In": -1.1, "Cd": -1.0}, "in_equilibrium_with": ["the phases into which the crystal would decompose, in its place", "elemental Ag", "solid Ag₈SiSe₆ from Alexandria", "solid Cd₄SiSe₆ from the Materials Project", "solid Ag₂In₂SiSe₆ from the Materials Project"]}, "unpaired_electrons": {"+1": 0, "0": 1}}, "ground_state": {"method": "r²SCAN", "program": "our DFT code", "energy_above_hull_meV_per_atom": 12, "magnetic_order": "none"}, "notes_on_the_results": {"notes": ["Aligned by the mean electrostatic potential, HSE06's valence-band top lies 0.55 eV below r²SCAN's, and its conduction-band bottom 0.17 eV above r²SCAN's, whose gap is 0.66 eV with the supercell's settings. Unless it is said below, a deep level stays put while those edges move, so its depth changes by that edge's shift.", "No negative state was found to be stable in the gap (though the crossing (0/−1) lies only 0.05 eV inside the conduction band).", "At a charge of +1, it has 4 Se at 2.65 Å, where Cd had 4 Se at 2.69 Å. At a charge of 0, with one unpaired electron and 32% of the atoms' spin on one In, it has 4 Se at 2.80 Å, where Cd had 4 Se at 2.69 Å.", "At a charge of −1 it or the atoms near it can rearrange, but the best such structure that was found misses being stable by 0.05 eV where it comes nearest: it has 4 Se at 2.88 to 3.13 Å and 1 Ag at 3.30 Å, where Cd had 4 Se at 2.69 Å, and lies 0.7 Å off the site.", "These energies put the crystal 12 meV per atom above its competing phases of other formulas, which is within the functional's error, so it is taken as level with them, which narrows the chemical potentials' range or fixes them.", "With the Fermi level less than 0.27 eV above the valence-band top its energy is below zero, so it would form until it had pushed the Fermi level back."], "on_the_method": {"known_error": "Twenty donors' levels were 0.15 eV from measured ones on average, but the seven deeper than 0.1 eV were 0.4 off and the worst 1.4; formation energies were 0.5 eV off for Schottky and Frenkel pairs, nearly all in halides, and a like calculation of neutral oxygen vacancies was 0.8 eV off."}}, "run_times": {"this_property": ["Our DFT code, r²SCAN single point (8 atoms, 4×4×4 k-mesh): 8 s on 4 vCPUs (AMD EPYC).", "Our DFT code, HSE06 single point with band energies (8 atoms, 75 k-points, bands at 1 k-point): 58 s on 16 vCPUs (AMD EPYC).", "Our DFT code, r²SCAN single point with band energies (8 atoms, 5×5×5 k-mesh, bands at 4 k-points): 15 s on 4 vCPUs (AMD EPYC).", "Our DFT code, r²SCAN DFPT Γ-point phonons, permittivity and Born charges with their ground state (8 atoms, 200 k-points, further k-points of its own for the field's response): 75 s on 16 vCPUs (AMD EPYC).", "pydefect, finite-size charge corrections, 9 runs: 2 to 3 s each on 4 vCPUs (AMD EPYC), summing to 21 s.", "Its runs, timed or not, include those on the perfect crystal, and any on an element, but not those behind its hull of competing phases."]}}